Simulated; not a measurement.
{"formula": "La4Ag3", "space_group": "I4/mmm", "property": "magnetic ground state among collinear orders", "method": {"name": "r²SCAN", "program": "dft", "known_error": "On metals with no moment on V to Ni or in an f shell in our tests, it told rightly whether a magnet has a net moment or is an antiferromagnet in 4 of 7, gave moments to 7 of 18 that have no magnetic order, and made weak magnets' moments several times too large. Its competing phases and elements may have used any of our builds. Put on one zero, their energies agreed within 0.13 meV per atom in nine of ten, but about one magnetic run in fifty ended in another state."}, "notes": ["The moments are spins alone, and a site's is that within a sphere whose radius is about 0.4 of its atom's shortest bond.", "A label such as La1 counts that element's sites, in the structure's order.", "The polarisation is averaged over about 0.1 eV.", "r²SCAN can give a metal moments that are too large, or that the real one lacks, and can choose the wrong order."], "caution": "Some of these results are doubtful; see the notes after them.", "values": {"magnetic_order": "ferromagnetic", "kind_of_order_is_decided_in_this_method": true, "net_moment_μB_per_formula_unit": 2.17, "magnetisation_T": 0.12, "site_moments_μB": {"La1": 0.22, "La2": 0.25, "Ag1": -0.04}, "spin_polarisation_at_fermi_level_percent": 6, "list_of_orders": [{"order": "parallel spins", "energy_meV_per_magnetic_atom": 0}, {"order": "spins opposed in none of the La2–La2 pairs at 3.73 Å and all of the La1–La1 pairs at 5.61 Å", "energy_meV_per_magnetic_atom": 5.3}, {"order": "spins opposed in all of the La2–La2 pairs at 3.73 Å and none of the La1–La1 pairs at 5.61 Å", "energy_meV_per_magnetic_atom": 23}]}, "structure": {"cell": {"a": 3.853, "c": 27.975}, "sites": [["La", "4e", 0, 0, 0.1624], ["La", "4e", 0, 0, 0.4333], ["Ag", "2a", 0, 0, 0], ["Ag", "4e", 0, 0, 0.2754]], "relaxed_in": "r²SCAN", "starting_structure": "a calculated one from the Alexandria database"}, "ground_state": {"method": "r²SCAN", "program": "dft", "energy_above_hull_meV_per_atom": 62}, "notes_on_the_results": {"notes": ["By their coarse meshes of k-points, the list's energies can be several meV off.", "This is the lowest state found from 13 collinear starts. The list's distances and energies, per La, are from rougher runs with fewer k-points, on the structure relaxed from parallel spins. With the full k-points, and relaxed only where that promised a gain, the best other state lies 6.5 meV per La higher. The list leaves out further states, from +29 up."]}}